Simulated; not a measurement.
{"formula": "CdGa2Po4", "space_group": "I-4", "property": "refractive index and optical absorption", "method": {"name": "r²SCAN+rVV10 by independent particles, moved to HSE06's gap, without excitons, local fields, phonons or spin–orbit coupling", "program": "dft", "known_error": "In our test on PbTe, whose gap spin–orbit coupling nearly closes, this method falsely made it a solar cell of 28% efficiency."}, "notes": ["If p, d or f levels of Po form a band edge, spin–orbit coupling mixes them, which can shrink the spread between polarisations.", "The onsets share the error of HSE06's gap. We have no test against measurement on compounds of Po or At, and in our tests on 56 of Tl, Pb or Bi, HSE06 without spin–orbit coupling missed the measured gap by 0.5 eV on average, and was usually too wide.", "The remaining notes are on the crystal's structure and ground state.", "Nearly all the compounds of Po from which the hull is built are copies of like elements' compounds, so a missing competing phase is likelier than usual.", "Without spin–orbit coupling, the gap in r²SCAN+rVV10 of a compound of Pb, Bi or Po can be far wider than the real one, as it is in PbTe and Bi₂Te₃.", "With spin–orbit coupling a gap in r²SCAN+rVV10 is usually too narrow, so it needn't be nearer the real one than the gap without."], "caution": "Some of these results are doubtful; see the notes after them.", "values": {"refractive_index_at_long_wavelengths": 3.46, "electronic_permittivity": 11.9, "refractive_index_at_589_nm": 4.41, "refractive_index_at_589_nm_by_polarisation": {"across c": 4.41, "along c": 4.44}, "birefringence_at_long_wavelengths": 0.048, "birefringence_at_589_nm": 0.036, "abbe_number": null, "onset_of_direct_absorption_at_1_per_μm_eV": 0.81, "onset_above_band_gap_eV": 0.08, "onset_of_direct_absorption_at_10_per_μm_eV": 1.92, "direct_absorption_at_589_nm_per_μm": 30, "efficiency_of_an_ideal_solar_cell_0.5_μm_thick_by_direct_absorption_percent": 22.3}, "structure": {"cell": {"a": 6.312, "c": 12.169}, "sites": [["Cd", "2a", 0, 0, 0], ["Ga", "2b", 0, 0, 0.5], ["Ga", "2c", 0, 0.5, 0.25], ["Po", "8g", 0.2187, 0.2555, 0.6406]], "relaxed_in": "r²SCAN+rVV10", "starting_structure": "a guess, made by putting other elements into another crystal's structure, with its cell estimated from like compounds, by learned potentials and a fit to DFT's volumes"}, "ground_state": {"method": "r²SCAN+rVV10", "program": "dft", "energy_above_hull_meV_per_atom": 0, "magnetic_order": "none"}, "notes_on_the_results": {"notes": ["Spin–orbit coupling takes much of HSE06's gap, so this spectrum, which lacks it, may be far from the real one.", "Every transition is moved up by 0.23 eV, which makes the least direct gap 0.73 eV, as in HSE06. That is also its band gap.", "The transition across r²SCAN+rVV10's least direct gap, at Γ, is allowed: its Kane energy 2|p|²/m is 9.28 eV, as a mean over polarisations (14 across c and 0.00 along c). That is summed over the 2 transitions within about 0.03 eV of the lowest.", "Some polarisation reaches 1 per μm at 0.77 eV, and at 1.08 eV all of them do, a spread of 0.31 eV. By axis, it is first reached at 0.77 eV across c and 1.08 eV along c.", "Up to 8 eV, the mean ε₂, smoothed by 0.1 eV, has peaks of 13 at 2.3 eV and 14 at 4.1 eV.", "Light of 589 nm lies above the direct gap, so the index there is the real part of a complex one, which we haven't tested and which can change fast with the wavelength. The mean index doesn't rise from 656 nm to 486, where it is 4.34 and 3.46, so it has no Abbe number.", "Sunlight (AM1.5G) offers 58.9 mA/cm² above the band gap of 0.73 eV, of which a film 500 nm thick on a mirror, with no reflection at its front, absorbs 53.6. With only the radiative loss of a perfect absorber with that gap, a film's efficiency would be 22.3%.", "Spin–orbit coupling, which is left out, leaves little or no band gap, and may move the onsets too. A solar cell's efficiency could be far from this one."]}, "run_times": {"this_property": ["HSE06 single point with band energies (7 atoms, 75 k-points, bands at 1 k-point): 65 s on 16 vCPUs (Intel Xeon).", "r²SCAN+rVV10 single point with independent-particle optics, 2 runs (7 atoms, 128 k-points): 41 s (1 k-point for the optics, 11 empty bands) and 6.1 min (42 empty bands, k·p interpolation between the k-points) on 4 vCPUs (Intel Xeon).", "Together these used 44 vCPU-minutes."]}}